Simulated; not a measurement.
{"formula": "RhIr2Al8", "space_group": "Immm", "property": "Mössbauer parameters", "of": {"nucleus": "193Ir"}, "method": {"name": "r²SCAN", "program": "dft", "known_error": "These runs use's own PAW data, which differ from the ground state's."}, "notes": ["Spin–orbit coupling is left out, which can move the gradients at and beside Ir. In our tests it moved some heavy elements' by next to nothing, and Bi's in Bi₂Se₃ by over half.", "Where the asymmetry is near 1, the signs and Vzz's axis say little."], "values": {"sites": {"Ir": {"isomer_shift_mm_per_s": 0.69, "quadrupole_splitting_mm_per_s": -1.91, "Vzz_1e21_V_per_m2": -11.0, "asymmetry": 0.89, "Vzz_axis": "along b"}}}, "structure": {"cell": {"a": 3.968, "b": 7.195, "c": 11.472}, "sites": [["Rh", "2a", 0, 0, 0], ["Ir", "4i", 0, 0, 0.3095], ["Al", "4h", 0, 0.1909, 0.5], ["Al", "4j", 0.5, 0, 0.1479], ["Al", "8l", 0, 0.2752, 0.1611]], "relaxed_in": "r²SCAN", "starting_structure": "a calculated one from the Alexandria database"}, "ground_state": {"method": "r²SCAN", "program": "dft", "energy_above_hull_meV_per_atom": 88, "magnetic_order": "none"}, "notes_on_the_results": {"notes": ["The parameters are for atoms at rest. Velocities are for the γ ray of 73 keV. The splitting has the sign of eQVzz, for the ground level's tabulated quadrupole moment Q of +751 mb (Stone, IAEA, INDC(NDS)-0833, 2021).", "By Löwdin's projections in the DFT code, Ir's d orbitals hold 8.21 electrons, and dxy + dx²−y² − (dxz + dyz)/2 − dz² is 0.00, with z along the axis of Vzz. These counts move charge from anions to cations, so they compare only between sites with like neighbours, and to about 0.03 electron. A positive imbalance makes Vzz more positive, but uneven p orbitals, which aren't counted, often outweigh it.", "The isomer shift is against Ir metal, from the density at the nucleus by a straight line that is fitted to the measured shifts of 7 sites. So few sites make the known error itself unsure, and five of them are complex ions, which we calculated in salts of our own choice."]}, "run_times": {"this_property": ["r²SCAN single point with electric field gradients (11 atoms, 1,152 k-points): 64 s on 4 vCPUs (Intel Xeon).", "r²SCAN single point with electric field gradients on a coarser k-mesh as a check (11 atoms, 540 k-points): 12 s on 4 vCPUs (Intel Xeon).", "r²SCAN single point (11 atoms, 540 k-points): 14 s on 4 vCPUs (AMD EPYC).", "Together these used 6.0 vCPU-minutes."]}}